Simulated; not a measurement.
{"formula": "MgAsSe3", "space_group": "R-3", "property": "band gap", "method": {"name": "HSE06, without phonons or spin–orbit coupling, but for the values that name the coupling", "program": "dft", "known_error": "In our tests on 150 semiconductors to which it gave 1 to 4 eV, HSE06 missed the measured gap by 0.3 eV on average, and was up to about 1 eV too narrow in ionic ones."}, "notes": ["HSE06's band edges were sought on its k-mesh, at points where the ground state's bands lie at or near their edges, and where its own levels pointed to a narrower gap. So a place that symmetry doesn't fix is usually taken from those bands, and is only rough.", "Coordinates of k are in the reciprocal axes of the conventional cell."], "values": {"band_gap_eV": 2.32, "gap_type": "indirect", "valence_top_at": "zone-boundary point k = (0, 0.5, 1)", "conduction_bottom_at": "near k = (0.68, −0.34, 0.35)", "least_direct_gap_eV": 2.41, "least_direct_gap_at": "near k = (0.68, −0.34, 0.35)", "band_gap_with_spin_orbit_eV": 2.3}, "structure": {"cell": {"a": 6.5, "c": 20.369}, "sites": [["Mg", "6c", 0, 0, 0.1672], ["As", "6c", 0, 0, 0.4405], ["Se", "18f", 0.0018, 0.3468, 0.5861]], "relaxed_in": "r²SCAN+rVV10", "starting_structure": "a calculated one from the Alexandria database"}, "ground_state": {"method": "r²SCAN+rVV10", "program": "dft", "energy_above_hull_meV_per_atom": 53, "band_gap_eV": 1.75, "magnetic_order": "none"}, "notes_on_the_results": {"notes": ["The gap with spin–orbit coupling is HSE06's, less the 0.02 eV that the coupling takes from the gap in r²SCAN on this structure."]}, "run_times": {"this_property": ["HSE06 single point with band energies (10 atoms, 50 k-points, bands at 8 k-points): 33 s on 16 vCPUs (AMD EPYC).", "r²SCAN single point, 2 runs (10 atoms): 7 s (50 k-points) and 16 s (196 k-points) on 4 vCPUs (AMD EPYC).", "r²SCAN single point with band energies, 3 runs (10 atoms, 50 k-points): from 20 s (bands at 65 k-points) to 20 s (bands at 59 k-points) on 4 vCPUs (AMD EPYC), summing to 60 s.", "r²SCAN+SOC single point with band energies (10 atoms, 50 k-points, with a search for the band edges over many further k-points): 14 s on 16 vCPUs (AMD EPYC).", "Together these used 18 vCPU-minutes.", "Of these, the runs added for a study of the band edges with spin–orbit coupling (methods run: r²SCAN, r²SCAN+SOC) used 9.3 vCPU-minutes.", "A calculation may also rest on runs that weren't added for it."]}}